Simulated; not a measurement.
{"material": "amorphous Sn₃₉Zn₃₅Mg₂₆ oxide", "family": "amorphous oxide semiconductors", "design": {"base": "Zn", "second": "Mg", "second_percent": 26, "third": "Sn", "third_percent": 39, "fourth": null, "fourth_percent": 0}, "nominal_atomic_percent": {"Mg": 10.88, "O": 58.16, "Sn": 16.32, "Zn": 14.64}, "method": "One cell of this glass, which learned potentials quenched from the melt and DFT then relaxed. One cell's values scatter about the glass's. Springs kept the hot anions from pairing. So fast a quench leaves more disorder than a real glass has, and the composition may really crystallise or unmix. VASP then calculated the cells in r²SCAN+rVV10 at one k-point, without spin. A cell counts as relaxed if no force is over 0.15 eV/Å. A learned potential proposes how the ions follow a strain or a field, and directions in which it slides are pinned. That can leave one cell's modulus a fifth too high. The moduli are Voigt's averages, an upper bound. Neighbours are counted within 1.32 times the cation's usual distance to its three nearest anions, and their means are over the cations. The mean bond length averages each kind of bond's median. The formation energy is from the elements' crystals and molecules, whose runs had their own cutoff and k-meshes, with no correction. The electrons' responses are plain r²SCAN's. ε∞ is from our DFT code, by perturbation theory on a 3×3×3 mesh, with the cells as VASP had relaxed them. The ions' part of κ is VASP's, with Born charges from a finite field at one k-point. The spectrum is VASP's, of independent electrons on a 3×3×3 mesh, with the empty bands raised by HSE06's shift. Tauc's line is fitted where α is 30,000 to 200,000 per cm, and no gap is given where it ends well below the cells' lowest transitions. The index is at 633 nm, from our DFT code's ε∞, with that spectrum's dispersion.", "check_against_measurements": {"summary": "Against measurements on dense films and bulk glasses of oxides and oxynitrides, this method's mean error, and its root-mean-square error in a change, were: density 1% low and 5% (45 cases); Young's modulus 18% low and 21% (29 cases); index 1% high and 3% (34 cases); dielectric constant κ 3% low and 37% (76 cases); Tauc gap 13% low and 23% (31 cases, and 1 with no value). Over amorphous materials of all sorts, they were 1% high and 2% for 50 bond lengths, and 1% high and 13% for 53 coordination numbers. No formation energy or thermal conductivity was compared. Those cases had ε∞ from VASP's finite field at one k-point, so the index and κ with our DFT code's ε∞ haven't been compared with measurements.", "properties": {"density": {"bar": "met", "least_change_taken_as_resolved": "12%"}, "Young's modulus": {"bar": "missed, with an error in a change of 21% (23% among films), against a bar of 11% and 64% for predicting no change", "least_change_taken_as_resolved": "26%"}, "refractive index": {"bar": "missed, with an error in a change of 4.1% among films, against a bar of 3.5% and 19% for predicting no change", "least_change_taken_as_resolved": "7%"}, "dielectric constant κ": {"bar": "missed, with an error in a change of 37% (45% among films), against a bar of 15% and 90% for predicting no change", "least_change_taken_as_resolved": "57%"}, "mean bond length": {"bar": "missed, with an error in a change of 2.7% among films, against a bar of 2% and 22% for predicting no change", "least_change_taken_as_resolved": "4%"}, "mean coordination number": {"bar": "missed, with an error in a change of 13% (15% among films), against a bar of 10% and 69% for predicting no change", "least_change_taken_as_resolved": "17%"}}}, "atoms_in_the_cell": {"Mg": 11, "O": 60, "Sn": 17, "Zn": 15}, "density_g_per_cm3": 5.477, "youngs_modulus_gpa": 114.516, "mean_coordination": 4.93, "mean_bond_length_angstrom": 2.032, "formation_energy_ev_per_atom": -1.948, "static_dielectric_constant": 12.895, "refractive_index": 1.997, "bulk_modulus_gpa": 109.059, "shear_modulus_gpa": 43.214, "electronic_dielectric_constant": 3.824, "hse06_gap_between_levels_at_gamma_ev": 2.66, "failures": [], "structure_from_the_learned_potential": {"cubic_cell_side_angstrom": 10.865, "positions_angstrom": {"Mg": [[3.912, 1.511, 10.374], [7.682, 1.945, 2.783], [10.459, 4.745, 6.375], [0.0, 5.629, 3.222], [5.49, 5.229, 5.287], [9.461, 5.036, 10.235], [9.392, 1.891, 9.385], [7.246, 7.687, 0.257], [2.867, 9.052, 0.346], [2.152, 5.76, 1.316], [8.148, 10.129, 5.898]], "O": [[7.181, 0.212, 2.047], [10.492, 0.371, 9.004], [4.076, 0.239, 8.645], [7.886, 1.633, 8.101], [8.766, 9.054, 10.7], [0.774, 2.841, 6.032], [2.271, 5.413, 10.198], [5.32, 3.289, 4.449], [5.541, 1.735, 6.7], [4.084, 10.613, 0.511], [4.305, 3.289, 0.614], [10.431, 6.768, 10.021], [1.835, 10.529, 7.184], [3.095, 3.094, 7.198], [0.712, 7.174, 2.042], [2.683, 3.009, 3.658], [9.618, 2.236, 3.07], [3.227, 0.667, 5.017], [7.718, 4.448, 9.543], [6.605, 10.022, 7.131], [9.094, 4.466, 1.203], [5.281, 10.142, 4.078], [9.942, 9.412, 2.446], [4.075, 8.76, 6.385], [9.032, 5.615, 3.962], [9.147, 3.283, 5.783], [0.895, 5.08, 7.881], [8.91, 5.876, 7.113], [1.524, 8.488, 4.951], [9.065, 9.094, 7.406], [4.492, 1.382, 2.699], [6.407, 6.7, 6.357], [6.65, 3.498, 1.938], [0.969, 5.358, 4.937], [9.354, 1.429, 0.554], [0.869, 4.406, 1.96], [6.265, 5.897, 0.849], [3.923, 7.687, 3.888], [5.189, 5.219, 9.113], [3.614, 5.405, 5.72], [0.607, 0.526, 3.933], [2.127, 1.907, 9.634], [3.642, 7.332, 0.867], [3.707, 5.284, 2.527], [1.1, 1.42, 1.422], [6.742, 10.493, 9.928], [6.129, 8.512, 1.79], [7.292, 1.316, 4.746], [6.284, 5.982, 3.588], [8.573, 7.173, 1.666], [5.505, 2.436, 9.414], [9.77, 0.314, 6.057], [10.55, 3.414, 10.052], [6.404, 4.195, 6.846], [2.965, 7.975, 9.25], [7.731, 8.587, 4.769], [2.629, 9.955, 2.76], [0.97, 9.45, 0.163], [7.356, 7.33, 9.192], [0.526, 8.063, 7.744]], "Sn": [[3.303, 9.454, 4.704], [5.172, 1.235, 4.782], [6.014, 0.645, 8.399], [7.784, 5.371, 2.376], [10.566, 3.03, 1.235], [10.326, 8.188, 0.736], [6.05, 4.031, 10.683], [7.455, 2.551, 6.404], [4.522, 3.493, 2.601], [10.352, 1.84, 4.954], [2.332, 1.086, 3.096], [10.833, 10.062, 7.46], [1.377, 6.715, 8.916], [4.912, 6.904, 2.369], [5.322, 10.383, 2.01], [2.359, 3.905, 5.492], [7.013, 5.747, 8.053]], "Zn": [[1.518, 3.712, 9.244], [8.07, 8.705, 2.912], [3.289, 9.423, 7.98], [2.438, 6.78, 5.053], [10.324, 0.395, 2.194], [0.832, 8.839, 3.229], [8.151, 6.727, 5.29], [7.686, 9.228, 8.769], [5.929, 8.538, 5.985], [0.963, 0.479, 10.397], [8.129, 10.801, 0.353], [2.555, 1.336, 7.735], [4.763, 3.568, 7.886], [9.569, 7.367, 8.121], [4.043, 6.463, 10.016]]}}, "structure_relaxed_by_dft": {"cubic_cell_side_angstrom": 10.861, "positions_angstrom": {"Mg": [[3.9, 1.512, 10.381], [7.672, 1.955, 2.793], [10.455, 4.735, 6.382], [0.006, 5.635, 3.23], [5.492, 5.225, 5.284], [9.461, 5.03, 10.215], [9.401, 1.892, 9.37], [7.236, 7.689, 0.246], [2.867, 9.044, 0.333], [2.153, 5.755, 1.318], [8.138, 10.128, 5.89]], "O": [[7.173, 0.227, 2.043], [10.493, 0.364, 8.982], [4.07, 0.24, 8.656], [7.883, 1.636, 8.108], [8.759, 9.052, 10.693], [0.765, 2.841, 6.028], [2.276, 5.413, 10.196], [5.324, 3.288, 4.448], [5.536, 1.731, 6.705], [4.076, 10.609, 0.516], [4.299, 3.291, 0.616], [10.434, 6.762, 10.025], [1.839, 10.522, 7.164], [3.085, 3.095, 7.207], [0.714, 7.168, 2.041], [2.686, 3.009, 3.664], [9.608, 2.233, 3.058], [3.226, 0.676, 5.019], [7.714, 4.445, 9.539], [6.601, 10.027, 7.124], [9.088, 4.461, 1.186], [5.276, 10.141, 4.084], [9.935, 9.408, 2.443], [4.072, 8.758, 6.392], [9.031, 5.608, 3.956], [9.138, 3.282, 5.779], [0.902, 5.076, 7.871], [8.91, 5.861, 7.115], [1.516, 8.493, 4.957], [9.061, 9.088, 7.382], [4.492, 1.383, 2.698], [6.404, 6.693, 6.354], [6.649, 3.496, 1.934], [0.966, 5.357, 4.942], [9.38, 1.414, 0.536], [0.866, 4.405, 1.967], [6.259, 5.9, 0.843], [3.926, 7.688, 3.902], [5.191, 5.225, 9.111], [3.618, 5.404, 5.723], [0.609, 0.527, 3.931], [2.125, 1.897, 9.628], [3.639, 7.331, 0.877], [3.708, 5.286, 2.531], [1.113, 1.43, 1.421], [6.728, 10.478, 9.933], [6.131, 8.513, 1.796], [7.286, 1.312, 4.743], [6.284, 5.974, 3.584], [8.563, 7.175, 1.657], [5.503, 2.432, 9.422], [9.761, 0.316, 6.038], [10.552, 3.414, 10.04], [6.396, 4.191, 6.846], [2.96, 7.972, 9.26], [7.726, 8.586, 4.765], [2.629, 9.954, 2.771], [0.966, 9.44, 0.173], [7.402, 7.322, 9.179], [0.523, 8.064, 7.756]], "Sn": [[3.295, 9.457, 4.719], [5.169, 1.235, 4.789], [6.008, 0.642, 8.402], [7.787, 5.378, 2.365], [10.564, 3.031, 1.227], [10.315, 8.178, 0.74], [6.049, 4.03, 10.682], [7.447, 2.548, 6.406], [4.516, 3.493, 2.602], [10.344, 1.844, 4.94], [2.33, 1.089, 3.092], [10.83, 10.053, 7.434], [1.374, 6.71, 8.915], [4.909, 6.907, 2.378], [5.319, 10.381, 2.013], [2.355, 3.907, 5.499], [7.011, 5.742, 8.046]], "Zn": [[1.534, 3.706, 9.231], [8.054, 8.714, 2.906], [3.286, 9.419, 7.994], [2.437, 6.78, 5.055], [10.328, 0.389, 2.184], [0.84, 8.839, 3.217], [8.149, 6.725, 5.287], [7.708, 9.239, 8.77], [5.928, 8.531, 5.974], [0.959, 0.469, 10.39], [8.128, 10.806, 0.35], [2.563, 1.326, 7.727], [4.754, 3.57, 7.891], [9.556, 7.365, 8.13], [4.044, 6.456, 10.025]]}}, "run_times": ["r²SCAN response to a field in our DFT code, 4 runs (98 to 103 atoms): 26 to 42 s each on one H100."]}